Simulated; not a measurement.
{"formula": "Na4ZrMo4O16", "space_group": "I4_1/a", "property": "band gap", "method": {"name": "HSE06, without phonons or spin–orbit coupling, but for the values that name the coupling", "program": "dft"}, "structure": {"origin_choice": 2, "cell": {"a": 11.076, "c": 11.565}, "sites": [["Na", "16f", 0.1132, 0.0256, 0.347], ["Zr", "4a", 0, 0.25, 0.125], ["Mo", "16f", 0.0861, 0.0698, 0.876], ["O", "16f", 0.0442, 0.3997, 0.799], ["O", "16f", 0.0575, 0.3617, 0.2743], ["O", "16f", 0.0793, 0.4198, 0.0576], ["O", "16f", 0.1751, 0.4569, 0.4699]], "relaxed_in": "r²SCAN", "starting_structure": "a measured one from the Crystallography Open Database"}, "values": {"band_gap_eV": 5.11, "gap_type": "direct", "valence_top_at": "Γ", "conduction_bottom_at": "Γ", "least_direct_gap_eV": 5.11, "band_gap_with_spin_orbit_eV": 5.11}, "ground_state": {"method": "r²SCAN", "program": "dft", "energy_above_hull_meV_per_atom": 0, "band_gap_eV": 4.04, "magnetic_order": "none"}, "notes_on_the_results": {"notes": ["Spin–orbit coupling doesn't change the gap in r²SCAN on this structure, and so is taken not to change HSE06's."], "on_the_method": {"known_error": "In our tests on 35 oxides of early transition metals to which it gave over 4 eV, HSE06's gap was always wider than the measured one, mostly an edge of absorption, by 1.0 eV on average."}}, "run_times": {"this_property": ["HSE06 single point with band energies (50 atoms, 2×2×2 k-mesh, bands at 1 k-point): 27 s on 16 vCPUs (AMD EPYC).", "r²SCAN+SOC single point with band energies (50 atoms, 16 k-points, with a search for the band edges over many further k-points): 34 s on 16 vCPUs (AMD EPYC).", "Together these used 16 vCPU-minutes.", "Of these, the runs added for a study of the band edges with spin–orbit coupling (methods run: r²SCAN+SOC) used 9.1 vCPU-minutes.", "A calculation may also rest on runs that weren't added for it."]}}